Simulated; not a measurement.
{"formula": "Ti11Ni4Zn9", "space_group": "Cmmm", "property": "magnetic ground state among collinear orders", "method": {"name": "r²SCAN", "program": "dft", "known_error": "On metals with no moment on V to Ni or in an f shell in our tests, it told rightly whether a magnet has a net moment or is an antiferromagnet in 4 of 7, gave moments to 7 of 18 that have no magnetic order, and made weak magnets' moments several times too large. Its competing phases and elements may have used any of our builds. Put on one zero, their energies agreed within 0.13 meV per atom in nine of ten, but about one magnetic run in fifty ended in another state."}, "notes": ["The moments are spins alone, and a site's is that within a sphere whose radius is about 0.4 of its atom's shortest bond.", "A label such as Ti1 counts that element's sites, in the structure's order.", "The polarisation is averaged over about 0.1 eV.", "r²SCAN can give a metal moments that are too large, or that the real one lacks, and can choose the wrong order."], "caution": "Some of these results are doubtful; see the notes after them.", "values": {"magnetic_order": "ferromagnetic", "kind_of_order_is_decided_in_this_method": false, "net_moment_μB_per_formula_unit": 5.92, "magnetisation_T": 0.2, "site_moments_μB": {"Ti1": 0.56, "Ti2": -0.06, "Ti3": 0.9, "Ti4": -0.09, "Ti5": 0.57, "Ni": 0.06}, "spin_polarisation_at_fermi_level_percent": 5, "list_of_orders": [{"order": "parallel spins", "energy_meV_per_magnetic_atom": 0}, {"order": "spins opposed in half of the Ti5–Ti5 pairs at 2.84 Å, none of the Ti1–Ti1 pairs at 2.96 Å, none of the Ti1–Ti3 pairs at 2.97 Å and none of the Ti3–Ti5 pairs at 2.99 Å", "energy_meV_per_magnetic_atom": 0.6}, {"order": "spins opposed in all of the Ti5–Ti5 pairs at 2.84 Å, none of the Ti1–Ti1 pairs at 2.96 Å, none of the Ti1–Ti3 pairs at 2.97 Å and none of the Ti3–Ti5 pairs at 2.99 Å", "energy_meV_per_magnetic_atom": 6.0}]}, "structure": {"cell": {"a": 12.602, "b": 18.857, "c": 2.955}, "sites": [["Ti", "2a", 0, 0, 0], ["Ti", "4g", 0.3051, 0, 0], ["Ti", "4i", 0, 0.1575, 0], ["Ti", "4i", 0, 0.3703, 0], ["Ti", "8p", 0.2359, 0.1754, 0], ["Ni", "8q", 0.1509, 0.3994, 0.5], ["Zn", "2c", 0.5, 0, 0.5], ["Zn", "8q", 0.1025, 0.264, 0.5], ["Zn", "8q", 0.1468, 0.0703, 0.5]], "relaxed_in": "r²SCAN", "starting_structure": "a calculated one from the Alexandria database"}, "ground_state": {"method": "r²SCAN", "program": "dft", "energy_above_hull_meV_per_atom": 3}, "notes_on_the_results": {"notes": ["By their coarse meshes of k-points, the list's energies can be several meV off.", "The magnetic order is undecided, since the lowest states are too close to rank with confidence. One of them has opposed spins and no net moment, and the values are for another.", "No state is clearly lower than this one, of those found from 19 collinear starts. The list's distances and energies, per magnetic atom, are from rougher runs with fewer k-points, on the structure relaxed from parallel spins. With the two compared states relaxed and with the full k-points, the best other state lies 0.2 meV per magnetic atom lower. That is so slight that parallel spins are shown by convention. The list leaves out further states, from +9.1 up. The atoms that count as magnetic here are 7/11 of the Ti."]}}